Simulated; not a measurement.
{"material": "amorphous SiO₂/largely crystalline HfO₂ with an oxide layer of 75% B and 25% Ba", "family": "dipole layers between amorphous silica and largely crystalline hafnia", "design": {"dopant": "B", "codopant": "Ba", "share": 25}, "added_cations_1e14_per_cm2": {"B": 5.44, "Ba": 1.81}, "method": "Learned potentials made this structure. NEP89 quenched the two films, and PET-MAD relaxed them, and then, with every mass set to 25 u, melted the middle of the stack at 5000 K, held it at 3200 K for 4.5 ps, cooled it to 1400 K in 9 ps and then to 100 K, and relaxed it. r²SCAN at 500 eV (PAW, Γ point, dipole correction) then relaxed it for up to 12 steps, towards 0.12 eV/Å. Atoms tagged 0 stayed where the potentials put them, and those tagged 2 moved as one body. The undoped stacks' and crystalline oxides' values were calculated beforehand in the DFT code, with the same PAW files. A threshold shift is the vacuum step of a blank, which is the same stack with a layer of HfO₂, less this stack's.", "check_against_measurements": "This method missed its check: for six elements, differences between mean shifts were 0.32 V off, where 0.25 was allowed and predicting no change gives 0.44. That supports a large change's direction, and not its size. The other quantities are unchecked. No measured shift was compared for B. No measured shift was compared for Ba.", "limits": "There is no silicon channel, gate metal or fixed charge, and the layer was put at the interface by hand. The potentials have no explicit long-range electrostatics. PET-MAD's energies favour large dipoles more than r²SCAN's do, so it probably exaggerates differences between layers. The slab's free faces can set its gap. The melt's height is fixed by an assumed volume for each oxide, which the added thickness mostly repeats.", "note": "This is one small glass. Its step scatters from glass to glass by 0.6 to 1.2 V, depending on the layer, so only the mean of many is a prediction. A state's shares are as the DFT code divides it among the atoms, and another division would give other shares.", "zero_of_the_shifts": "The blank only adds HfO₂ to HfO₂, which should shift nothing, yet its vacuum step lies 0.26 ± 0.05 V from that of the stack with no layer, for an unknown cause. So the zero of these shifts is unsure by about that much, and those from the blank were mostly more negative than the measured ones.", "threshold_shift_of_all_cells_V": {"mean": -0.662, "standard_error": 0.083, "cells": 128, "mean_from_the_stack_with_no_layer": -0.397}, "r2SCAN": {"vacuum_step_hafnia_less_silica_eV": -0.58, "slab_gap_eV": 4.035, "highest_filled_state_shares": {"O": 0.96, "Si": 0.0, "Hf": 0.04, "B": 0.0, "Ba": 0.0}, "lowest_empty_state_shares": {"O": 0.41, "Si": 0.0, "Hf": 0.58, "B": 0.0, "Ba": 0.01}, "threshold_shift_V": -0.686, "largest_force_left_eV_per_angstrom": 0.115, "dopants": {"B": {"effective_coordination_number": 2.95, "oxygen_bond_angstrom": 1.367, "share_of_its_oxygens_on_Si": 0.06, "share_of_its_oxygens_on_Hf": 0.94}, "Ba": {"effective_coordination_number": 6.23, "oxygen_bond_angstrom": 2.774, "share_of_its_oxygens_on_Si": 0.15, "share_of_its_oxygens_on_Hf": 0.92}}, "Si_O_Si_bridges": 46, "oxygens_on_one_Si": 4, "O_O_bonds": 0}, "structure_from_the_learned_potentials": {"cell_angstrom": [10.5, 10.5, 29.0], "elements": "O O Si O O O O O O Si Si O Si Si Si O O O Si O O O Si O O O Si Si O O Si O O O Si O Si O O Si O O O O O Si O Si O Si Si O O Si Si Si O O O O O Si O O O O Si Si O O O O Hf O O Hf Hf O O Hf O O O Hf O O O O O O O O O Hf O O O Hf Hf O O Hf O Hf O O Hf O Hf O Hf O O O Hf O Hf Hf O O O O O Hf Hf O Hf Hf Hf Hf O O O O O O Hf O O O O Hf O O B B O O O Ba B O O O O O B O Ba B O O B", "tags": "0111101110000010111110111110000101101110001000100110001101101110110101012112212111112221121122221122211112222121211112222211211211111122112222221111111111111111111", "positions_angstrom": [[4.499, 5.243, 8.11], [1.872, 2.447, 9.847], [4.293, 1.848, 12.763], [7.016, 5.026, 12.77], [1.758, 7.988, 10.858], [5.368, 9.921, 7.94], [4.281, 1.729, 14.374], [9.482, 0.294, 9.915], [10.146, 6.435, 10.669], [0.792, 3.009, 8.76], [7.914, 2.068, 6.486], [8.447, 5.785, 8.619], [2.76, 0.124, 5.746], [0.438, 2.083, 5.976], [8.745, 6.766, 9.871], [2.792, 8.955, 5.332], [3.187, 5.753, 12.769], [8.804, 8.332, 9.399], [2.197, 6.392, 13.896], [7.62, 6.864, 11.033], [9.902, 8.812, 11.738], [0.823, 3.657, 5.591], [3.29, 8.451, 10.722], [6.058, 1.144, 9.904], [4.976, 9.352, 14.626], [8.064, 1.937, 11.392], [1.693, 2.173, 11.454], [3.788, 9.513, 8.133], [1.086, 4.467, 8.042], [6.609, 2.054, 5.481], [2.963, 7.455, 6.163], [4.146, 7.273, 10.016], [4.731, 3.863, 5.856], [5.602, 0.992, 12.331], [4.361, 5.706, 9.664], [4.02, 1.155, 5.327], [3.164, 4.417, 11.873], [0.846, 6.984, 13.102], [3.85, 8.901, 12.171], [8.201, 5.135, 7.162], [9.337, 1.757, 5.733], [6.716, 5.608, 6.593], [0.206, 1.616, 11.739], [8.079, 3.522, 7.19], [2.84, 0.066, 7.365], [6.01, 0.874, 8.356], [5.63, 5.39, 10.623], [5.057, 2.26, 6.014], [9.622, 5.495, 6.392], [9.497, 1.748, 10.648], [6.82, 0.872, 11.294], [3.342, 8.028, 7.64], [1.396, 0.926, 5.286], [5.08, 5.308, 6.581], [0.417, 7.536, 11.614], [6.41, 6.164, 11.823], [7.493, 1.018, 7.677], [2.898, 1.277, 12.075], [4.365, 3.384, 12.212], [1.676, 6.366, 6.18], [3.149, 4.858, 10.316], [4.534, 8.259, 13.49], [9.87, 2.941, 9.602], [4.261, 6.503, 5.782], [3.422, 9.686, 9.704], [1.737, 5.407, 15.037], [0.707, 5.04, 6.529], [8.904, 9.441, 10.59], [0.707, 1.94, 7.558], [1.781, 3.631, 12.192], [5.08, 1.998, 7.626], [7.487, 9.876, 11.295], [9.066, 4.541, 22.176], [5.054, 1.931, 19.121], [7.523, 0.124, 16.45], [3.815, 1.954, 23.281], [7.315, 1.955, 23.283], [5.388, 6.147, 16.953], [5.564, 5.903, 23.656], [7.344, 5.965, 19.621], [4.158, 0.283, 16.864], [0.073, 4.554, 17.87], [6.996, 9.124, 18.611], [8.795, 1.501, 15.523], [0.311, 8.677, 21.9], [9.067, 3.099, 23.705], [3.814, 8.676, 21.896], [5.633, 4.181, 14.542], [7.231, 1.483, 14.369], [3.818, 5.955, 21.697], [5.763, 7.392, 19.666], [9.754, 9.09, 17.414], [7.309, 8.675, 21.898], [9.059, 9.789, 22.183], [7.312, 5.957, 21.697], [9.06, 0.655, 23.655], [1.994, 4.545, 20.102], [0.258, 5.653, 19.575], [5.562, 9.793, 22.186], [7.319, 3.426, 21.889], [2.064, 3.096, 23.699], [0.594, 9.112, 19.082], [2.626, 2.226, 18.759], [3.779, 3.778, 19.458], [9.125, 6.886, 19.295], [0.315, 5.957, 21.696], [5.567, 4.543, 22.174], [5.563, 0.658, 23.662], [0.311, 7.2, 23.286], [3.603, 8.396, 17.883], [3.813, 7.201, 23.286], [7.544, 4.805, 18.004], [9.058, 8.345, 23.71], [9.646, 1.491, 17.554], [5.739, 0.682, 15.414], [2.33, 9.635, 20.066], [9.004, 3.328, 18.191], [0.313, 1.953, 23.279], [2.062, 5.901, 23.652], [3.817, 3.425, 21.887], [2.063, 0.654, 23.652], [0.31, 0.706, 21.696], [5.631, 4.593, 20.061], [8.342, 0.032, 18.327], [7.309, 7.2, 23.287], [9.459, 9.903, 19.901], [2.908, 9.231, 16.179], [2.062, 9.788, 22.18], [6.311, 4.359, 16.401], [3.576, 7.72, 19.706], [5.627, 7.21, 12.855], [9.037, 4.429, 20.048], [1.732, 10.195, 17.719], [0.196, 1.741, 14.691], [3.82, 0.706, 21.698], [2.062, 8.344, 23.708], [3.468, 0.463, 18.812], [5.987, 2.291, 16.931], [7.31, 0.706, 21.699], [0.315, 3.426, 21.885], [5.56, 8.348, 23.714], [2.066, 4.54, 22.174], [9.063, 5.903, 23.654], [5.565, 3.101, 23.7], [6.672, 4.943, 14.086], [6.125, 2.03, 18.303], [1.456, 7.313, 19.39], [1.005, 8.266, 16.054], [3.23, 7.64, 14.408], [9.806, 5.99, 15.759], [5.981, 8.728, 19.335], [1.977, 0.126, 14.955], [3.666, 5.903, 18.721], [10.142, 10.109, 15.309], [7.415, 1.87, 18.787], [4.999, 9.57, 19.843], [4.414, 5.559, 17.638], [4.286, 4.164, 17.411], [2.365, 2.888, 15.935], [0.697, 0.492, 14.892], [7.407, 5.568, 15.061], [8.444, 3.364, 16.2], [10.499, 9.145, 16.267]]}, "structure_after_r2SCAN": {"cell_angstrom": [10.5, 10.5, 29.0], "elements": "O O Si O O O O O O Si Si O Si Si Si O O O Si O O O Si O O O Si Si O O Si O O O Si O Si O O Si O O O O O Si O Si O Si Si O O Si Si Si O O O O O Si O O O O Si Si O O O O Hf O O Hf Hf O O Hf O O O Hf O O O O O O O O O Hf O O O Hf Hf O O Hf O Hf O O Hf O Hf O Hf O O O Hf O Hf Hf O O O O O Hf Hf O Hf Hf Hf Hf O O O O O O Hf O O O O Hf O O B B O O O Ba B O O O O O B O Ba B O O B", "tags": "0111101110000010111110111110000101101110001000100110001101101110110101012112212111112221121122221122211112222121211112222211211211111122112222221111111111111111111", "positions_angstrom": [[4.499, 5.243, 8.11], [1.859, 2.378, 9.83], [4.285, 1.732, 12.797], [7.349, 4.96, 12.594], [1.761, 7.895, 10.796], [5.368, 9.921, 7.94], [4.359, 1.516, 14.401], [9.486, 0.3, 9.864], [10.102, 6.404, 10.696], [0.792, 3.009, 8.76], [7.914, 2.068, 6.486], [8.447, 5.785, 8.619], [2.76, 0.124, 5.746], [0.438, 2.083, 5.976], [8.745, 6.778, 9.85], [2.792, 8.955, 5.332], [3.147, 5.673, 12.672], [8.871, 8.332, 9.369], [2.167, 6.229, 13.851], [7.54, 6.913, 10.916], [9.952, 8.81, 11.705], [0.823, 3.657, 5.591], [3.302, 8.335, 10.692], [6.064, 1.13, 9.9], [5.059, 9.051, 14.556], [8.05, 1.93, 11.355], [1.675, 2.088, 11.439], [3.788, 9.513, 8.133], [1.086, 4.467, 8.042], [6.609, 2.054, 5.481], [2.963, 7.455, 6.163], [4.172, 7.159, 10.014], [4.731, 3.863, 5.856], [5.572, 0.894, 12.283], [4.398, 5.598, 9.679], [4.02, 1.155, 5.327], [3.148, 4.303, 11.844], [0.869, 6.942, 13.081], [3.877, 8.708, 12.157], [8.201, 5.135, 7.162], [9.337, 1.757, 5.733], [6.716, 5.608, 6.593], [0.18, 1.56, 11.707], [8.079, 3.522, 7.19], [2.84, 0.066, 7.365], [6.01, 0.874, 8.356], [5.674, 5.228, 10.609], [5.057, 2.26, 6.014], [9.622, 5.495, 6.392], [9.484, 1.743, 10.617], [6.83, 0.838, 11.29], [3.342, 8.028, 7.64], [1.396, 0.926, 5.286], [5.08, 5.308, 6.581], [0.428, 7.495, 11.6], [6.506, 6.024, 11.754], [7.493, 1.018, 7.677], [2.868, 1.199, 12.101], [4.323, 3.29, 12.301], [1.676, 6.366, 6.18], [3.2, 4.706, 10.281], [4.575, 7.989, 13.42], [9.87, 2.954, 9.595], [4.261, 6.503, 5.782], [3.449, 9.608, 9.716], [1.727, 5.165, 14.925], [0.707, 5.04, 6.529], [8.95, 9.441, 10.559], [0.707, 1.94, 7.558], [1.746, 3.555, 12.146], [5.08, 1.998, 7.626], [7.53, 9.858, 11.266], [9.273, 3.911, 21.991], [5.276, 1.426, 18.983], [7.669, -0.306, 16.292], [4.021, 1.324, 23.097], [7.522, 1.325, 23.099], [5.422, 5.636, 16.577], [5.77, 5.273, 23.472], [7.562, 5.41, 19.45], [4.393, -0.149, 16.814], [0.297, 3.983, 17.686], [7.204, 8.608, 18.408], [8.953, 1.014, 15.3], [0.518, 8.048, 21.715], [9.274, 2.469, 23.521], [4.021, 8.047, 21.712], [6.199, 3.608, 14.216], [7.387, 0.957, 14.154], [4.025, 5.325, 21.513], [5.99, 6.828, 19.418], [9.933, 8.636, 17.205], [7.516, 8.046, 21.714], [9.266, 9.16, 21.998], [7.519, 5.327, 21.513], [9.267, 0.025, 23.471], [2.212, 4.01, 19.917], [0.487, 5.07, 19.41], [5.769, 9.163, 22.001], [7.526, 2.797, 21.705], [2.27, 2.466, 23.515], [0.803, 8.569, 18.884], [2.827, 1.715, 18.685], [4.013, 3.275, 19.271], [9.348, 6.308, 19.044], [0.522, 5.328, 21.512], [5.774, 3.913, 21.99], [5.77, 0.028, 23.478], [0.518, 6.57, 23.101], [3.797, 7.895, 17.718], [4.02, 6.571, 23.101], [7.706, 4.325, 17.772], [9.265, 7.715, 23.526], [9.842, 1.003, 17.345], [5.87, 0.345, 15.292], [2.533, 9.022, 19.902], [9.172, 2.813, 17.966], [0.52, 1.324, 23.095], [2.269, 5.271, 23.468], [4.024, 2.795, 21.703], [2.27, 0.024, 23.468], [0.517, 0.076, 21.512], [5.862, 4.031, 19.868], [8.537, -0.473, 18.143], [7.516, 6.571, 23.102], [9.66, 9.326, 19.7], [3.136, 8.856, 16.065], [2.269, 9.158, 21.996], [6.492, 3.898, 16.153], [3.775, 7.171, 19.502], [5.67, 6.95, 12.832], [9.229, 3.866, 19.849], [1.948, 9.752, 17.622], [0.366, 1.313, 14.491], [4.027, 0.076, 21.514], [2.269, 7.714, 23.524], [3.679, -0.038, 18.741], [6.213, 1.865, 16.806], [7.517, 0.077, 21.515], [0.522, 2.796, 21.701], [5.767, 7.718, 23.53], [2.273, 3.91, 21.99], [9.27, 5.273, 23.47], [5.772, 2.471, 23.516], [7.08, 4.597, 13.884], [6.346, 1.555, 18.169], [1.64, 6.743, 19.154], [1.229, 7.881, 15.926], [3.308, 7.38, 14.374], [9.89, 5.767, 15.905], [6.199, 8.175, 19.13], [2.176, -0.238, 14.867], [3.872, 5.368, 18.503], [10.342, 9.673, 15.107], [7.633, 1.376, 18.644], [5.223, 8.993, 19.685], [4.538, 5.025, 17.364], [4.445, 3.625, 17.183], [2.279, 2.507, 15.99], [0.895, 0.084, 14.72], [7.66, 5.228, 14.949], [8.625, 2.87, 15.987], [10.704, 8.741, 16.076]]}, "run_times": ["melt and quench of 2 cells with the learned potential PET-MAD, 64 runs (163 atoms): 2,264 to 5,945 s each on 4 vCPUs (AMD EPYC, Intel Xeon).", "r²SCAN relaxation, 128 runs (163 atoms): 100 to 1,123 s each on 16 vCPUs (AMD EPYC, Intel Xeon).", "HSE06 single point, 4 runs (163 atoms): 363 to 443 s each on 16 vCPUs (AMD EPYC)."]}